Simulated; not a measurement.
{"formula": "Mg2FeO2(BO3)", "space_group": "Pbam", "property": "orbital make-up of the electronic states", "method": {"name": "r²SCAN+U (U = 2.5 eV on Fe), with Löwdin's projections of the states", "program": "our DFT code", "known_error": "In our tests on eleven compounds of Cr to Ni, VASP's U, which acts on other orbitals than our DFT code's, gave the d states 1 to 9 points more of the valence edge, in one made the lowest empty state another band's, and moved the d states' centre up by up to 0.4 eV and the anion's p down by up to 0.6 in the five where those were compared, while another choice of orbitals often changes a share by 10 to 60% of itself."}, "notes": ["Our DFT code projects the states on free atoms' orbitals, made orthogonal by Löwdin's method, and our own script averages over energy, so counts and shares are approximate.", "A shell's centre is the mean energy of the middle 80% of its filled states, over all its element's atoms, and its marks are the means around their 10% and 90% points. Its count includes its share of the bonds, so a formally empty shell has one too.", "What a shell has below the lowest energy that is counted, as in the 2s bands of N, O and F, is left out, so its count can be short.", "Energies are from the valence-band top, and states are counted down to −12 eV. A shell may have gaps between its marks, so its centre is a mean and needn't be a level. Weight in a distant band can pull a mark far out, and the centre too.", "The U lowers the filled states of the shell that it acts on and raises the empty ones, so these figures depend on its size.", "The shares of the highest filled and the lowest empty state are means over any states that are degenerate with them. Those within 0.3 eV can differ, since a flatter band nearby can outweigh that state.", "The rest of the states lies in shells that aren't named, such as most elements' outer s, or in no orbital, as between the atoms. Most metals' empty p shells aren't projected on, so their neighbours' counts and shares take in part of that weight.", "The remaining notes are on the crystal's structure and ground state.", "In our tests on oxides, the gap in r²SCAN with a U missed measured ones by 0.5 eV on average, and was about as often too wide as too narrow.", "r²SCAN+U can choose the wrong magnetic order, or give one to a crystal that really has none."], "values": {"filled_shells": {"Fe 3d": {"electrons_per_atom": 5.6, "centre_eV": -5.99, "lower_mark_eV": -7.4, "upper_mark_eV": -2.2}, "B 2p": {"electrons_per_atom": 1.0, "centre_eV": -5.34, "lower_mark_eV": -6.7, "upper_mark_eV": -3.5}, "O 2p": {"electrons_per_atom": 5.2, "centre_eV": -3.3, "lower_mark_eV": -6.5, "upper_mark_eV": -1.3}}, "shares_within_0.3_eV_of_the_valence_band_top_percent": {"O 2p": 79, "Fe 3d": 19, "the rest": 2}, "shares_within_0.3_eV_of_the_conduction_band_bottom_percent": {"Fe 3d": 93, "O 2p": 5, "the rest": 2}, "shares_of_the_highest_filled_state_percent": {"O 2p": 81, "Fe 3d": 18, "the rest": 1}, "shares_of_the_lowest_empty_state_percent": {"Fe 3d": 92, "O 2p": 4, "the rest": 3}}, "structure": {"cell": {"a": 9.265, "b": 12.317, "c": 3.007}, "sites": [["Mg", "2a", 0, 0, 0], ["Mg", "2d", 0, 0.5, 0.5], ["Mg", "4g", 0.0019, 0.282, 0], ["Fe", "4h", 0.239, 0.1161, 0.5], ["B", "4h", 0.2261, 0.8601, 0.5], ["O", "4g", 0.107, 0.1432, 0], ["O", "4g", 0.1169, 0.5766, 0], ["O", "4h", 0.1257, 0.3576, 0.5], ["O", "4h", 0.1491, 0.7632, 0.5], ["O", "4h", 0.1491, 0.9566, 0.5]], "relaxed_in": "r²SCAN+U (U = 2.5 eV on Fe)", "starting_structure": "a calculated one from the Materials Project"}, "ground_state": {"method": "r²SCAN+U", "program": "our DFT code", "energy_above_hull_meV_per_atom": 0, "magnetic_order": "antiferromagnetic"}, "run_times": {"this_property": ["Our DFT code, r²SCAN+U single point with density of states (36 atoms, 72 k-points, 540-point k-mesh for the density of states, spin-polarised): 4.4 min on 16 vCPUs (AMD EPYC)."]}}